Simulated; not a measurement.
{"formula": "Ag3VO4", "space_group": "C2/c", "property": "Seebeck coefficient against doping and temperature", "of": {"carriers": "electrons"}, "method": {"name": "Boltzmann equation at a constant relaxation time, on HSE06's bands with spin–orbit coupling, as our own script fitted them to its levels and r²SCAN's", "program": "The DFT code and BoltzTraP2 26.3.1", "known_error": "In our only tests with gaps over 1 eV in r²SCAN, on three oxides and TiCoSb, whose gaps reach 2.2 eV, it fell short of all 14 measured coefficients, typically by a third. Our checks add no k-points between the lines that a note describes, so a value can occasionally be off by several times what they show, above all where many bands cross near an edge, as in a supercell."}, "notes": ["Each mass is that of one parabolic band with as many electrons and the same conductivity or Seebeck coefficient.", "The values without an axis are for grains of all orientations side by side. In so low a symmetry the axes are the conductivity's principal ones, which are found anew at each doping and temperature.", "While one sign of carrier conducts, the coefficient depends on how the relaxation time changes with energy, and not on its length. The second set of values has scattering in proportion to the density of states, which in doped crystals missed measurements by more, nearly always falling short, and sometimes had the wrong sign.", "The highest power factor is sought among the dopings of 10¹⁷ to 10²¹ per cm³ that give the coefficient the carriers' own sign, and leave the Fermi level within 0.5 eV of the gap.", "Doping only moves the Fermi level in the static crystal's bands, which is crude at 10²¹ per cm³. Phonon drag and polarons are left out, and whether the crystal can be so doped or so heated isn't calculated.", "The remaining notes are on the crystal's structure and ground state.", "r²SCAN puts Cu's and Ag's filled d levels too high, so such a compound's gap is typically 0.8 to 1.5 eV too narrow, and can close."], "values": {"net_doping_per_cm3": [1e+18, 1e+19, 1e+20, 1e+21], "seebeck_coefficient_microvolt_per_K": {"300 K": [-590, -392, -197, -45], "600 K": [-661, -462, -265, -85], "900 K": [-701, -503, -305, -118]}, "seebeck_coefficient_with_scattering_by_density_of_states_microvolt_per_K": {"300 K": [-575, -377, -182, -32], "600 K": [-641, -442, -245, -60], "900 K": [-674, -475, -277, -82]}, "seebeck_coefficient_by_axis_microvolt_per_K": {"best conducting": {"300 K": [-586, -387, -193, -43], "600 K": [-656, -457, -260, -81], "900 K": [-696, -497, -300, -112]}, "second": {"300 K": [-588, -390, -195, -43], "600 K": [-659, -460, -263, -83], "900 K": [-699, -500, -302, -114]}, "third": {"300 K": [-614, -415, -217, -53], "600 K": [-682, -484, -285, -99], "900 K": [-723, -525, -326, -136]}}, "conductivity_over_relaxation_time_1e18_per_ohm_m_s": {"300 K": [0.018, 0.18, 1.9, 21], "600 K": [0.02, 0.2, 2.0, 21], "900 K": [0.02, 0.2, 2.0, 20]}, "conductivity_over_relaxation_time_by_axis_1e18_per_ohm_m_s": {"best conducting": {"300 K": [0.032, 0.32, 3.2, 34], "600 K": [0.033, 0.33, 3.3, 33], "900 K": [0.033, 0.33, 3.3, 32]}, "second": {"300 K": [0.016, 0.16, 1.6, 18], "600 K": [0.016, 0.16, 1.7, 17], "900 K": [0.017, 0.17, 1.7, 16]}, "third": {"300 K": [0.0074, 0.075, 0.82, 12], "600 K": [0.0095, 0.096, 0.99, 12], "900 K": [0.011, 0.11, 1.1, 12]}}, "undoped_seebeck_coefficient_microvolt_per_K": {"900 K": -158}, "undoped_seebeck_coefficient_with_scattering_by_density_of_states_microvolt_per_K": {"900 K": -570}, "undoped_seebeck_coefficient_by_axis_microvolt_per_K": {"best conducting": {"900 K": null}, "second": {"900 K": -639}, "third": {"900 K": -125}}, "undoped_conductivity_over_relaxation_time_1e18_per_ohm_m_s": {"900 K": 3.4e-05}, "undoped_conductivity_over_relaxation_time_by_axis_1e18_per_ohm_m_s": {"best conducting": {"900 K": 6.2e-05}, "second": {"900 K": 2.2e-05}, "third": {"900 K": 1.9e-05}}, "undoped_carriers_of_each_sign_per_cm3": {"900 K": 970000000000000.0}, "fermi_level_above_the_conduction_band_bottom_eV": {"300 K": [-0.12, -0.06, 0.01, 0.2], "600 K": [-0.28, -0.16, -0.03, 0.19], "900 K": [-0.46, -0.28, -0.09, 0.18]}, "conductivity_mass_in_electron_masses": {"300 K": [1.5, 1.5, 1.5, 1.3], "600 K": [1.4, 1.4, 1.4, 1.3], "900 K": [1.4, 1.4, 1.4, 1.4]}, "seebeck_mass_in_electron_masses": {"300 K": [2.1, 2.1, 2.0, 1.5], "600 K": [1.8, 1.8, 1.8, 1.5], "900 K": [1.7, 1.7, 1.6, 1.5]}, "highest_power_factor_over_relaxation_time_1e10_W_per_m_K2_s": {"300 K": 7.8, "600 K": 19, "900 K": 30}, "doping_at_that_power_factor_per_cm3": {"300 K": 2e+20, "600 K": 4e+20, "900 K": 6e+20}, "seebeck_coefficient_at_that_power_factor_microvolt_per_K": {"300 K": -142, "600 K": -151, "900 K": -158}, "gap_of_these_bands_eV": 2.03}, "structure": {"cell": {"a": 10.083, "b": 4.986, "c": 10.202, "beta": 115.64}, "sites": [["Ag", "4a", 0, 0, 0], ["Ag", "8f", 0.2378, 0.4528, 0.0945], ["V", "4e", 0, 0.5358, 0.25], ["O", "8f", 0.0931, 0.3329, 0.3979], ["O", "8f", 0.1207, 0.2653, 0.7127]], "relaxed_in": "r²SCAN", "starting_structure": "a measured one from the Crystallography Open Database"}, "ground_state": {"method": "r²SCAN", "program": "dft", "energy_above_hull_meV_per_atom": 0, "magnetic_order": "none"}, "notes_on_the_results": {"notes": ["The bands are r²SCAN's, corrected by a fit to HSE06's own levels at 39 k-points. Near the edges the fit misses a point that is left out of it by about 3 meV, on average.", "The bands have a gap of 2.03 eV, against a gap of 1.15 eV in r²SCAN with spin–orbit coupling.", "Within 0.3 eV of their bottom, the conduction bands have minima at Γ (one valley).", "The sums count the calculated bands' states within 1.2 eV of the band edges, with BoltzTraP2's limit on the Fermi function's argument (fd._FD_XMAX) set to 60. For the second set, our script finds the mean squared velocity at each energy in bins of 0.005 meV, on up to eight randomly shifted k-meshes.", "BoltzTraP2 interpolated the bands from 735 k-points that symmetry leaves distinct, and misses further points near the edges by about 1 meV. The crystal's lattice planes lie up to 9.2 Å apart, so each k-point near a band edge was put on a line of 12 across the zone, at right angles to those planes. As a check, the sums were repeated with lines of half as many, and with a Fourier series that is smoother from one line to the next, each time with other random shifts. That changes the given tables of Seebeck coefficients and conductivities by 4% or less, with a coefficient's size taken as at least 86 μV/K and at most 500. Any that it changes by over 5%, or doesn't give, is null, as is an axis's coefficient wherever its conductivity is. So is any mass or power factor that rests on one, or itself changes by over 10%, or whose best doping isn't settled.", "The undoped values hang on the gap, and the coefficient above all on the assumption that electrons and holes have the same relaxation time. At 900 K they hold only for a perfect crystal, since a real one's defects can outnumber so few carriers. At 300 and 600 K so few carriers cross the gap that they aren't given."]}, "run_times": {"this_property": ["r²SCAN+SOC single point with band energies, 13 runs (16 atoms, 50 k-points): from 10 s (bands at 5 k-points) to 75 s (bands at 72 k-points) on 16 vCPUs, summing to 10 min.", "Gaussian-process model of a hybrid's correction to the bands, 3 runs: 1 s each on 4 vCPUs (AMD EPYC), summing to 3 s.", "HSE06+SOC single point with band energies, 4 runs (16 atoms, 25 k-points, light settings): from 93 s to 1.8 min (both of those: bands at 9 k-points) on 32 vCPUs (AMD EPYC), summing to 6.6 min.", "BoltzTraP2, band interpolation and Boltzmann transport, 3 runs (16 atoms, 11 bands): from 11 s to 17 s (both of those: 735 irreducible k-points) on 4 vCPUs (AMD EPYC), summing to 40 s.", "BoltzTraP2, band interpolation and search for valleys (16 atoms, 11 bands, 242 irreducible k-points): 3 s on 4 vCPUs (AMD EPYC).", "Together these used 6.3 vCPU-hours."]}}